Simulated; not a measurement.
{"formula": "Fe3RuIr4", "space_group": "Pmma", "property": "relaxed structure and formation energy", "method": {"name": "r²SCAN", "program": "dft", "known_error": "On magnetic metals in our tests, it missed measured formation enthalpies by 0.08 eV per atom and volumes by 2% on average. Its competing phases and elements may have used any of our builds. Put on one zero, their energies agreed within 0.13 meV per atom in nine of ten, but about one magnetic run in fifty ended in another state."}, "notes": ["A learned potential took the relaxation's first steps, and DFT finished it. No distortion of lower symmetry was looked for, except any that an order of spins or orbitals brings, so the crystal may be unstable against one.", "The values with spin–orbit coupling rest on a further run, with no atom moved and the spins started along c. All the others leave it out.", "The hull is built from a list of measured and predicted phases of these elements, in the same method. Most of those were relaxed by a learned potential and then loosely by DFT, which in a few left the potential's cell as it was.", "In our tests the cohesive energies of 22 transition metals missed by 0.4 eV per atom on average, and a compound carries its elements' errors in proportion.", "The states at the Fermi level are averaged over about 0.1 eV.", "A label such as Fe1 counts that element's sites, in the structure's order.", "The formation energy is relative to ferromagnetic bcc Fe, hcp Ru and fcc Ir.", "Our list of phases has no other structure of this formula, so none was compared.", "r²SCAN puts the magnetic metals Cr, Fe and Co too low in energy beside many of their compounds, so one that has been made can seem unstable, most of all where that element is among its competing phases. In our tests, the formation energies of CoSb, Co₂P, Zr₂Co, HfCo₂, FeGe, FeSi and Cr₃Si lay about 0.1 to 0.2 eV per atom above measured ones, but those of Pt's alloys with Cr or Fe (CrPt₃, FePt, FePt₃ and Fe₃Pt) lay about as far below.", "r²SCAN can give a metal moments that are too large, or that the real one lacks, and can choose the wrong order."], "caution": "Some of these results are doubtful; see the notes after them.", "values": {"formation_energy_eV_per_atom": -0.092, "energy_above_hull_meV_per_atom": 71, "cohesive_energy_eV_per_atom": 6.19, "band_gap_eV": 0.0, "states_at_fermi_level_per_eV_per_atom": 0.7, "unenhanced_sommerfeld_coefficient_mJ_per_K2_per_mol_of_atoms": 1.65, "density_g_per_cm3": 16.03, "volume_Å3_per_atom": 13.43, "magnetic_order": "antiferromagnetic", "kind_of_order_is_decided_in_this_method": false, "net_moment_μB_per_formula_unit": 0.0, "formation_energy_with_spin_orbit_eV_per_atom": -0.094, "band_gap_with_spin_orbit_eV": 0.0, "states_at_fermi_level_with_spin_orbit_per_eV_per_atom": 0.72, "dimensions_of_bonding": 3, "is_polar": false, "nearest_neighbours_Å": {"Fe–Ir": 2.62, "Ru–Ir": 2.65}, "neighbours": {"Fe1": "8 Ir (4 at 2.63 and 4 at 2.65 Å), 2 Fe at 2.72 Å and 2 Ru at 2.72 Å [cuboctahedron]", "Fe2": "8 Ir (6 at 2.63 and 2 at 2.65 Å) and 4 Fe at 2.72 Å [anticuboctahedron]", "Fe3": "8 Ir (2 at 2.62, 4 at 2.66 and 2 at 2.71 Å), 2 Ru at 2.68 Å and 2 Fe at 2.72 Å [anticuboctahedron]", "Ru": "8 Ir (4 at 2.65 and 4 at 2.66 Å) and 4 Fe (2 at 2.68 and 2 at 2.72 Å) [cuboctahedron]", "Ir1": "6 Fe (2 at 2.63, 2 at 2.65 and 2 at 2.66 Å), 2 Ru at 2.66 Å and 4 Ir (3 at 2.71 and 1 at 2.74 Å) [cuboctahedron]", "Ir2": "6 Fe at 2.62 to 2.71 Å, 2 Ru at 2.65 Å and 4 Ir (1 at 2.68, 2 at 2.71 and 1 at 2.77 Å) [anticuboctahedron]"}, "lowest_mixture_of_other_formulas": [{"formula": "FeIr", "space_group": "Pm-3m", "share_of_atoms": 0.75, "formation_energy_eV_per_atom": -0.2, "structure_is_by_analogy": true}, {"formula": "RuIr", "space_group": "Pmma", "share_of_atoms": 0.25, "formation_energy_eV_per_atom": -0.052, "structure_is_from": "our own calculations"}], "energy_above_that_mixture_meV_per_atom": 71}, "structure": {"cell": {"a": 8.67, "b": 5.442, "c": 4.555}, "sites": [["Fe", "2a", 0, 0, 0], ["Fe", "2e", 0.25, 0, 0.3592], ["Fe", "2f", 0.25, 0.5, 0.3453], ["Ru", "2b", 0, 0.5, 0], ["Ir", "4h", 0, 0.2486, 0.5], ["Ir", "4k", 0.25, 0.2459, 0.8559]], "relaxed_in": "r²SCAN", "before_relaxation": {"source": "a calculated one from the Alexandria database", "space_group": "Pmma", "cell": {"a": 8.652, "b": 5.4, "c": 4.601}, "sites": [["Fe", "2a", 0, 0, 0], ["Fe", "2e", 0.25, 0, 0.3332], ["Fe", "2f", 0.25, 0.5, 0.3339], ["Ru", "2b", 0, 0.5, 0], ["Ir", "4h", 0, 0.249, 0.5], ["Ir", "4k", 0.25, 0.2446, 0.8423]]}}, "notes_on_the_results": {"notes": ["The magnetic order is undecided, since the lowest states are too close to rank with confidence."]}, "run_times": {"relaxation_and_ground_state": ["The learned potential PET-OMat, first guess at the structure, which DFT may not use (16 atoms): 8 s on 4 vCPUs (Intel Xeon).", "r²SCAN single point, 2 runs (16 atoms): 16 s (150 k-points, light settings) and 24 s (48 k-points, spin-polarised) on 4 vCPUs (Intel Xeon).", "r²SCAN single point, 41 runs (spin-polarised): from 11 s (16 atoms, 150 k-points, light settings) to 94 s (32 atoms, 96 k-points, light settings) on 16 vCPUs, summing to 22 min.", "r²SCAN relaxation, 4 runs (spin-polarised): from 32 s (16 atoms, 180 k-points, 5 steps) to 77 s (32 atoms, 90 k-points, 6 steps) on 16 vCPUs (Intel Xeon), summing to 3.5 min.", "r²SCAN single point with band energies (32 atoms, 224 k-points, bands at 120 k-points, spin-polarised): 2.3 min on 16 vCPUs (Intel Xeon).", "r²SCAN single point with density of states (32 atoms, 54 k-points, 432-point k-mesh for the density of states, spin-polarised): 1.7 min on 16 vCPUs (Intel Xeon).", "r²SCAN+SOC single point with density of states (32 atoms, 54 k-points, 432-point k-mesh for the density of states): 4.8 min on 16 vCPUs (Intel Xeon).", "Together these used 9.3 vCPU-hours."]}}